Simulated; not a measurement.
{"formula": "Hf2TiPt4Sb4", "space_group": "I-42m", "property": "band gap", "method": {"name": "HSE06, without phonons or spin–orbit coupling, but for the values that name the coupling", "program": "dft", "known_error": "In our tests on nine compounds of Pd, Pt or Ir without moments, none an oxide, fluoride or chloride, HSE06 missed the measured gap by 0.3 eV on average, either way."}, "notes": ["The change that spin–orbit coupling makes to the gap is from HSE06 made self-consistent with it.", "Coordinates of k are in the reciprocal axes of the conventional cell."], "values": {"band_gap_eV": 1.15, "gap_type": "indirect", "valence_top_at": "zone-boundary point k = (0.5, 0.5, 0.5)", "conduction_bottom_at": "zone-boundary point k = (0, 0, 1)", "least_direct_gap_eV": 1.61, "least_direct_gap_at": "Γ", "band_gap_with_spin_orbit_eV": 1.18, "least_direct_gap_with_spin_orbit_eV": 1.53}, "structure": {"cell": {"a": 6.305, "c": 12.387}, "sites": [["Hf", "4d", 0, 0.5, 0.25], ["Ti", "2a", 0, 0, 0], ["Pt", "8i", 0.2299, 0.2299, 0.1284], ["Sb", "4c", 0, 0.5, 0], ["Sb", "4e", 0, 0, 0.2685]], "relaxed_in": "r²SCAN", "starting_structure": "a calculated one from the Open Quantum Materials Database"}, "ground_state": {"method": "r²SCAN", "program": "dft", "energy_above_hull_meV_per_atom": 4, "band_gap_eV": 0.91, "band_gap_with_spin_orbit_eV": 0.94, "magnetic_order": "none"}, "run_times": {"this_property": ["HSE06 single point with band energies, 2 runs (11 atoms): 20 s (16 k-points, bands at 1 k-point) and 79 s (75 k-points, bands at 6 k-points) on 16 vCPUs (AMD EPYC).", "HSE06+SOC single point with band energies (11 atoms, 16 k-points, bands at 1 k-point): 1.9 min on 32 vCPUs (AMD EPYC).", "Together these used 87 vCPU-minutes."]}}